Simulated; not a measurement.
{"formula": "CaNb2O(P4O13)(P2O7)", "space_group": "C2/m", "property": "electric field gradients and quadrupole couplings", "method": {"name": "r²SCAN", "program": "dft", "known_error": "In our tests on 74 crystals, 83 quadrupole couplings of various elements lay typically 10% from the measured ones, and within 25% four times in five, though small ones can be far off."}, "notes": ["The gradients are for atoms at rest. Vzz is the tensor's principal value of largest size. A coupling is the size of eQVzz/h, for the isotope's tabulated quadrupole moment Q (Stone, IAEA, INDC(NDS)-0833, 2021). A site's number counts its element's sites in the structure's order.", "The remaining notes are on the crystal's structure and ground state.", "The gap in r²SCAN is typically 20 to 30% too narrow, by our tests."], "caution": "Some of these results are doubtful; see the notes after them.", "structure": {"cell": {"a": 13.336, "b": 10.656, "c": 12.419, "beta": 96.1}, "sites": [["Ca", "4i", 0.2247, 0, 0.6363], ["Nb", "4g", 0, 0.2449, 0], ["Nb", "4i", 0.2862, 0, 0.3215], ["P", "4i", 0.1402, 0, 0.9091], ["P", "4i", 0.3431, 0, 0.0428], ["P", "8j", 0.0602, 0.2632, 0.6027], ["P", "8j", 0.1101, 0.2399, 0.2674], ["O", "4h", 0, 0.3302, 0.5], ["O", "4i", 0.1265, 0, 0.7897], ["O", "4i", 0.2593, 0, 0.9424], ["O", "4i", 0.2774, 0, 0.4589], ["O", "4i", 0.2971, 0, 0.1459], ["O", "8j", 0.0237, 0.1946, 0.3381], ["O", "8j", 0.0571, 0.2394, 0.1498], ["O", "8j", 0.0946, 0.3817, 0.9726], ["O", "8j", 0.0987, 0.116, 0.9647], ["O", "8j", 0.1018, 0.3692, 0.6756], ["O", "8j", 0.1308, 0.1688, 0.5689], ["O", "8j", 0.1506, 0.3639, 0.3005], ["O", "8j", 0.1845, 0.1317, 0.2778]], "relaxed_in": "r²SCAN", "starting_structure": "a measured one from the Crystallography Open Database"}, "values": {"sites": {"Ca": {"Vzz_1e21_V_per_m2": 2.43, "asymmetry": 0.34, "isotope": "43Ca", "quadrupole_coupling_size_MHz": 2.4, "highest_NQR_line_MHz": 0.508}, "Nb1": {"Vzz_1e21_V_per_m2": -6.1, "asymmetry": 0.79, "Vzz_axis": "towards a neighbouring O", "isotope": "93Nb", "quadrupole_coupling_size_MHz": 47.2, "highest_NQR_line_MHz": 7.44}, "Nb2": {"Vzz_1e21_V_per_m2": -8.75, "asymmetry": 0.05, "Vzz_axis": "towards a neighbouring O", "isotope": "93Nb", "quadrupole_coupling_size_MHz": 67.7, "highest_NQR_line_MHz": 11.3}, "P1": {"Vzz_1e21_V_per_m2": -6.1, "asymmetry": 0.67}, "P2": {"Vzz_1e21_V_per_m2": -4.21, "asymmetry": 0.88}, "P3": {"Vzz_1e21_V_per_m2": -6.38, "asymmetry": 0.66}, "P4": {"Vzz_1e21_V_per_m2": -5.49, "asymmetry": 0.72}, "O1": {"Vzz_1e21_V_per_m2": 13.2, "asymmetry": 0.48, "isotope": "17O", "quadrupole_coupling_size_MHz": 8.16, "highest_NQR_line_MHz": 2.35}, "O2": {"Vzz_1e21_V_per_m2": 8.04, "asymmetry": 0.02, "isotope": "17O", "quadrupole_coupling_size_MHz": 4.98, "highest_NQR_line_MHz": 1.49}, "O3": {"Vzz_1e21_V_per_m2": 14.5, "asymmetry": 0.19, "isotope": "17O", "quadrupole_coupling_size_MHz": 8.98, "highest_NQR_line_MHz": 2.68}, "O4": {"Vzz_1e21_V_per_m2": -4.26, "asymmetry": 0.02, "isotope": "17O", "quadrupole_coupling_size_MHz": 2.64, "highest_NQR_line_MHz": 0.791}, "O5": {"Vzz_1e21_V_per_m2": 8.92, "asymmetry": 0.12, "isotope": "17O", "quadrupole_coupling_size_MHz": 5.52, "highest_NQR_line_MHz": 1.65}, "O6": {"Vzz_1e21_V_per_m2": 13.8, "asymmetry": 0.33, "isotope": "17O", "quadrupole_coupling_size_MHz": 8.51, "highest_NQR_line_MHz": 2.5}, "O7": {"Vzz_1e21_V_per_m2": 9.59, "asymmetry": 0.1, "isotope": "17O", "quadrupole_coupling_size_MHz": 5.94, "highest_NQR_line_MHz": 1.78}, "O8": {"Vzz_1e21_V_per_m2": 10.4, "asymmetry": 0.04, "isotope": "17O", "quadrupole_coupling_size_MHz": 6.43, "highest_NQR_line_MHz": 1.93}, "O9": {"Vzz_1e21_V_per_m2": 10.2, "asymmetry": 0.15, "isotope": "17O", "quadrupole_coupling_size_MHz": 6.31, "highest_NQR_line_MHz": 1.88}, "O10": {"Vzz_1e21_V_per_m2": 9.51, "asymmetry": 0.11, "isotope": "17O", "quadrupole_coupling_size_MHz": 5.89, "highest_NQR_line_MHz": 1.76}, "O11": {"Vzz_1e21_V_per_m2": 7.76, "asymmetry": 0.04, "isotope": "17O", "quadrupole_coupling_size_MHz": 4.81, "highest_NQR_line_MHz": 1.44}, "O12": {"Vzz_1e21_V_per_m2": 7.62, "asymmetry": 0.15, "isotope": "17O", "quadrupole_coupling_size_MHz": 4.72, "highest_NQR_line_MHz": 1.41}, "O13": {"Vzz_1e21_V_per_m2": 10.2, "asymmetry": 0.16, "isotope": "17O", "quadrupole_coupling_size_MHz": 6.31, "highest_NQR_line_MHz": 1.88}}}, "ground_state": {"method": "r²SCAN", "program": "dft", "energy_above_hull_meV_per_atom": 0, "magnetic_order": "none"}, "notes_on_the_results": {"notes": ["By Löwdin's projections, Nb1's d orbitals hold 2.89 electrons, and dxy + dx²−y² − (dxz + dyz)/2 − dz² is −0.05, with z along the axis of Vzz; Nb2's d orbitals hold 2.95 electrons, and dxy + dx²−y² − (dxz + dyz)/2 − dz² is −0.28, with z along the axis of Vzz. These counts move charge from anions to cations, so they compare only between sites with like neighbours, and to about 0.03 electron. A positive imbalance makes Vzz more positive, but uneven p orbitals, which aren't counted, often outweigh it.", "Where the asymmetry is near 1, Vzz's sign and axis say little."]}, "run_times": {"this_property": ["r²SCAN single point with electric field gradients (60 atoms, 48 k-points): 29 s on 16 vCPUs (AMD EPYC).", "r²SCAN single point (60 atoms, 48 k-points): 40 s on 16 vCPUs (AMD EPYC).", "Together these used 18 vCPU-minutes."]}}